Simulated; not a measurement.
{"formula": "Rb3Sc2NpS6", "space_group": "C2/m", "property": "relaxed structure and formation energy", "method": {"name": "r²SCAN+rVV10", "program": "dft", "known_error": "On compounds of Pa to Cm in our tests, with or without rVV10, it missed over 50 measured formation enthalpies by 0.07 to 0.08 eV per atom and 147 volumes by 2.2% on average."}, "notes": ["A learned potential took the relaxation's first steps, and DFT finished it. No distortion of lower symmetry was looked for, except any that an order of spins or orbitals brings, so the crystal may be unstable against one.", "The values with spin–orbit coupling rest on a further run, with no atom moved and the spins started along c. All the others leave it out. With Pa to Cm we haven't tested the coupling's effect on the formation energy against measurement, and it can differ much between functionals and between programs.", "The hull is built from a list of measured and predicted phases of these elements, in the same method. Most of those were relaxed by a learned potential and then loosely by DFT, which in a few left the potential's cell as it was.", "In our tests the cohesive energies of 22 transition metals missed by 0.4 eV per atom on average, and a compound carries its elements' errors in proportion.", "In our tests the cohesive energies of Th to Cm missed by up to 1 eV per atom.", "A label such as Rb1 counts that element's sites, in the structure's order.", "The formation energy is relative to bcc Rb, hcp Sc (ferromagnetic in r²SCAN+rVV10, unlike the real metal; the moments lower that metal by about 40 meV per Sc atom), α-Np and orthorhombic S₈.", "Our list of phases has no other structure of this formula, so none was compared.", "A partly filled 5f shell has several states in r²SCAN, and a calculation can end in one that is up to 0.1 eV per atom above the lowest, with another gap and another ranking of the magnetic orders.", "The moments on neptunium are the spins alone, without the orbital moment, which opposes the spin and is usually as large or larger. The real moments on neptunium, and their order, may be quite different, or they may vanish.", "Neptunium has no stable isotope, so this crystal is radioactive.", "r²SCAN+rVV10 can choose the wrong magnetic order, or give one to a crystal that really has none."], "values": {"formation_energy_eV_per_atom": -1.976, "energy_above_hull_meV_per_atom": 14, "cohesive_energy_eV_per_atom": 4.83, "band_gap_eV": 0.74, "gap_is_direct": true, "least_direct_gap_eV": 0.74, "density_g_per_cm3": 4.2, "volume_Å3_per_atom": 25.54, "magnetic_order": "antiferromagnetic", "kind_of_order_is_decided_in_this_method": true, "net_moment_μB_per_formula_unit": 0.0, "formation_energy_with_spin_orbit_eV_per_atom": -1.962, "band_gap_with_spin_orbit_eV": 0.67, "dimensions_of_bonding": 3, "is_polar": false, "nearest_neighbours_Å": {"Sc–S": 2.63, "Np–S": 2.79, "Rb–S": 3.2}, "neighbours": {"Rb1": "6 S (2 at 3.20 and 4 at 3.32 Å)", "Rb2": "6 S (2 at 3.22, 2 at 3.31 and 2 at 3.33 Å)", "Sc": "6 S (4 at 2.63 and 2 at 2.65 Å) [ScS₆ octahedron, angles 83 to 94°]", "Np": "6 S (2 at 2.79 and 4 at 2.80 Å) [NpS₆ octahedron, angles 84 to 96°]", "S1": "2 Sc at 2.63 Å, 1 Np at 2.79 Å and 3 Rb (1 at 3.20 and 2 at 3.31 Å)", "S2": "2 Sc at 2.63 and 2.65 Å, 1 Np at 2.80 Å and 3 Rb (1 at 3.22, 1 at 3.32 and 1 at 3.33 Å)"}, "shortest_distances_of_other_pairs_Å": {"Rb–Rb": 3.86, "Sc–Sc": 3.93, "Sc–Np": 3.94}, "lowest_mixture_of_other_formulas": [{"formula": "RbScS2", "space_group": "R-3m", "share_of_atoms": 0.667, "formation_energy_eV_per_atom": -2.024}, {"formula": "RbNpS2", "space_group": "R-3m", "share_of_atoms": 0.333, "formation_energy_eV_per_atom": -1.922, "structure_is_from": "Alexandria"}], "energy_above_that_mixture_meV_per_atom": 14}, "structure": {"cell": {"a": 6.841, "b": 11.821, "c": 7.913, "beta": 106.64}, "sites": [["Rb", "2a", 0, 0, 0], ["Rb", "4g", 0, 0.3366, 0], ["Sc", "4h", 0, 0.1662, 0.5], ["Np", "2d", 0, 0.5, 0.5], ["S", "4i", 0.2108, 0, 0.6875], ["S", "8j", 0.2397, 0.3244, 0.6889]], "relaxed_in": "r²SCAN+rVV10", "before_relaxation": {"source": "a calculated one from the Alexandria database", "space_group": "C2/m", "cell": {"a": 6.865, "b": 11.89, "c": 7.973, "beta": 106.69}, "sites": [["Rb", "2a", 0, 0, 0], ["Rb", "4g", 0, 0.3344, 0], ["Sc", "4h", 0, 0.1667, 0.5], ["Np", "2d", 0, 0.5, 0.5], ["S", "4i", 0.2155, 0, 0.6857], ["S", "8j", 0.2352, 0.3268, 0.686]]}}, "notes_on_the_results": {"notes": ["Through its 6 S, Sc shares edges with 3 Sc and 3 Np. Through its 6 S, Np shares edges with 6 Sc. That count leaves out Rb.", "Its gap is called direct or indirect in the zone of the magnetic cell, which is twice as large as the crystal's primitive cell and folds its bands. r²SCAN puts the filled 5f levels of neptunium too high and the empty ones too low, so the real gap may be much wider than r²SCAN's."]}, "run_times": {"relaxation_and_ground_state": ["The learned potential PET-OMat, first guess at the structure, which DFT may not use (12 atoms): 7 s on 4 vCPUs (AMD EPYC).", "r²SCAN+rVV10 single point (12 atoms, 32 k-points, spin-polarised): 2.7 min on 4 vCPUs (Intel Xeon).", "r²SCAN+rVV10 single point, 12 runs (spin-polarised): from 21 s (12 atoms, 80 k-points, light settings) to 2.8 min (24 atoms, 90 k-points) on 16 vCPUs, summing to 16 min.", "r²SCAN+rVV10 relaxation, 2 runs (spin-polarised): 2.7 min (12 atoms, 63 k-points, 6 steps) and 2.7 min (24 atoms, 40 k-points, 5 steps) on 16 vCPUs.", "r²SCAN+rVV10 single point with band energies, 3 runs (24 atoms, spin-polarised): from 97 s (24 k-points, bands at 14 k-points) to 3.5 min (90 k-points, bands at 99 k-points) on 16 vCPUs (Intel Xeon), summing to 7.3 min.", "r²SCAN+rVV10+SOC single point with band energies (24 atoms, 24 k-points, bands at 14 k-points): 31 min on 16 vCPUs (Intel Xeon).", "Together these used 16 vCPU-hours."]}}